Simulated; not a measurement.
{"formula": "Tl2H2Se", "space_group": "C2/m", "property": "relaxed structure and formation energy", "method": {"name": "r²SCAN+rVV10", "program": "our DFT code", "known_error": "On layered crystals in our tests, it missed measured formation enthalpies by 0.08 eV per atom and volumes by 1.9% on average. Its competing phases and elements may have used any of our builds. Put on one zero, their energies agreed within 0.13 meV per atom in nine of ten, but about one magnetic run in fifty ended in another state."}, "notes": ["A learned potential took the relaxation's first steps, and DFT finished it. No distortion of lower symmetry was looked for, except any that an order of spins or orbitals brings, so the crystal may be unstable against one.", "The values with spin–orbit coupling rest on a further run, with no atom moved. All the others leave it out. In our tests on six compounds, our DFT code and VASP differed by 0.01 eV per atom on average in the coupling's effect on the formation energy.", "The hull is built from a list of measured and predicted phases of these elements, in the same method. Most of those were relaxed by a learned potential and then loosely by DFT, which in a few left the potential's cell as it was.", "Without spin–orbit coupling, which lowers free atoms of Tl, Pb, Bi and Po, the cohesive energy is too high.", "The formation energy leaves out zero-point energy, which matters with so much hydrogen.", "The formation energy is relative to hcp Tl, H₂ molecules and trigonal Se.", "Our list of phases has no other structure of this formula, so none was compared.", "Without spin–orbit coupling, a narrow gap in r²SCAN+rVV10 of a compound of Sb, Te, Hg or Tl can be too wide as well as too narrow.", "With spin–orbit coupling a gap in r²SCAN+rVV10 is usually too narrow, so it needn't be nearer the real one than the gap without."], "structure": {"cell": {"a": 7.239, "b": 4.181, "c": 9.579, "beta": 102.77}, "sites": [["Tl", "4i", 0.2768, 0, 0.8092], ["H", "4i", 0.4714, 0, 0.528], ["Se", "2a", 0, 0, 0]], "relaxed_in": "r²SCAN+rVV10", "before_relaxation": {"source": "a calculated one from the Alexandria database", "space_group": "C2/m", "cell": {"a": 7.559, "b": 4.357, "c": 8.998, "beta": 103.61}, "sites": [["Tl", "4i", 0.2767, 0, 0.8027], ["H", "4i", 0.4724, 0, 0.5299], ["Se", "2a", 0, 0, 0]]}}, "values": {"formation_energy_eV_per_atom": -0.191, "energy_above_hull_meV_per_atom": 65, "cohesive_energy_eV_per_atom": 2.61, "band_gap_eV": 1.02, "gap_is_direct": false, "least_direct_gap_eV": 1.68, "density_g_per_cm3": 5.75, "volume_Å3_per_atom": 28.27, "magnetic_order": "none", "formation_energy_with_spin_orbit_eV_per_atom": -0.151, "band_gap_with_spin_orbit_eV": 0.85, "least_direct_gap_with_spin_orbit_eV": 1.52, "dimensions_of_bonding": 2, "is_polar": false, "nearest_neighbours_Å": {"H–H": 0.75, "Tl–Se": 3.0}, "neighbours": {"Tl": "3 Se at 3.00 Å [TlSe₃ trigonal pyramid]", "H": "1 H at 0.75 Å", "Se": "6 Tl at 3.00 Å"}, "lowest_mixture_of_other_formulas": [{"formula": "Tl2Se", "space_group": "P3", "share_of_atoms": 0.6, "formation_energy_eV_per_atom": -0.424, "structure_is_by_analogy": true}, {"formula": "H2", "space_group": "I4/mmm", "share_of_atoms": 0.4, "formation_energy_eV_per_atom": -0.004, "structure_is_from": "the Materials Project"}], "energy_above_that_mixture_meV_per_atom": 65}, "notes_on_the_results": {"notes": ["Through its 3 Se, Tl shares edges with 3 Tl, and corners with 9 Tl (Tl–Se–Tl 88 to 180°).", "The strongest bonds, judged by their lengths, form layers and separate H₂ groups, and the shortest contact between those is Tl–H at 3.30 Å.", "No moments survive from a start with parallel spins.", "The band gap is indirect, from the zone-boundary point k = (0, 0, 0.5) to the zone-boundary point k = (1, 0, −0.5). The least direct gap lies at the zone-boundary point k = (1, 0, −0.5). Here k is in the reciprocal axes of the conventional cell."]}, "run_times": {"relaxation_and_ground_state": ["The learned potential PET-MAD, first guess at the structure, which DFT may not use (5 atoms): 11 s on 4 vCPUs (AMD EPYC).", "Our DFT code, r²SCAN+rVV10 single point, 2 runs (5 atoms): 7 s (42 k-points) and 10 s (72 k-points, spin-polarised) on 4 vCPUs (Intel Xeon).", "Our DFT code, r²SCAN+rVV10 relaxation, 2 runs (5 atoms, 72 k-points): 8 s (2 steps) and 25 s (11 steps) on 4 vCPUs (Intel Xeon).", "Our DFT code, r²SCAN+rVV10 relaxation (5 atoms, 300 k-points, 7 steps): 11 s on 16 vCPUs (Intel Xeon).", "Our DFT code, r²SCAN+rVV10 single point with band energies, 2 runs (5 atoms, 72 k-points): 9 s (bands at 32 k-points) and 13 s (bands at 132 k-points) on 4 vCPUs (Intel Xeon).", "Our DFT code, r²SCAN+rVV10+SOC single point with band energies (5 atoms, 42 k-points, bands at 11 k-points): 12 s on 4 vCPUs (Intel Xeon).", "Our DFT code, r²SCAN+rVV10+SOC single point with band energies (5 atoms, 42 k-points, with a search for the band edges over many further k-points): 18 s on 16 vCPUs (Intel Xeon).", "Together these used 14 vCPU-minutes."]}}